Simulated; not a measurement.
{"formula": "PbTiO3", "space_group": "Cc", "property": "Bader charges", "method": {"name": "r²SCAN, with Bader's analysis of the density", "program": "our DFT code", "known_error": "In our tests on over 100 crystals, our DFT code's and VASP's mean charges of an element differed by 0.01 e in the median, and by about 0.3 e at most, in perchlorates, where our DFT code's match a calculation with all the electrons."}, "notes": ["Sites are numbered by element in the order of the structure's list, and are given only where an element's atoms differ by 0.05 e or more.", "A Bader charge is not an oxidation state: in a salt it's usually smaller, and in an alloy it also counts how the atoms share the space.", "Our own script averages the atoms' charges, and gives any maximum of the density on a bond between two like atoms of a non-metal or metalloid to those atoms.", "The values leave out spin–orbit coupling.", "The remaining notes are on the crystal's structure and ground state.", "The gap in r²SCAN is typically 20 to 30% too narrow, by our tests.", "With spin–orbit coupling a gap in r²SCAN is usually too narrow, so it needn't be nearer the real one than the gap without."], "caution": "The crystal's structure or ground state is in some doubt; see the notes after the results.", "structure": {"cell": {"a": 9.606, "b": 10.926, "c": 7.23, "beta": 128.17}, "sites": [["Pb", "4a", 0, 0.0277, 0], ["Pb", "4a", 0.2241, 0.2384, 0.4698], ["Ti", "4a", 0.1277, 0.4715, 0.9655], ["Ti", "4a", 0.4093, 0.2372, 0.0218], ["O", "4a", 0.0269, 0.3764, 0.4415], ["O", "4a", 0.1918, 0.4467, 0.2792], ["O", "4a", 0.1911, 0.1938, 0.776], ["O", "4a", 0.357, 0.3878, 0.1123], ["O", "4a", 0.4306, 0.3526, 0.8063], ["O", "4a", 0.457, 0.1341, 0.2714]], "relaxed_in": "r²SCAN", "starting_structure": "a calculated one from the Alexandria database"}, "values": {"mean_charges_e": {"Pb": 1.35, "Ti": 2.31, "O": -1.22}, "charges_of_unlike_sites_e": {"O1": -1.22, "O2": -1.25, "O3": -1.18, "O4": -1.25, "O5": -1.27, "O6": -1.16}, "mean_basin_volumes_Å3": {"Pb": 24.4, "Ti": 7.4, "O": 14.3}}, "ground_state": {"method": "r²SCAN", "program": "our DFT code", "energy_above_hull_meV_per_atom": 85, "magnetic_order": "none"}, "notes_on_the_results": {"notes": ["The remaining notes are on the crystal's structure and ground state.", "The crystal lies 85 meV per atom above another structure of this formula, a measured one (COD 2107521) in space group P4mm."]}, "run_times": {"this_property": ["Our DFT code, r²SCAN single point with Bader charges (20 atoms, 5×5×5 k-mesh): 16 s on 16 vCPUs (Intel Xeon)."]}}